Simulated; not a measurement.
{"material": "Hf0.5Zr0.5O2 with Sr on 6.25% of the cation sites and compensating vacancies on 3.12% of the O sites, as a (001) film at 0% biaxial strain", "wanted": "its permittivity, stiffness and piezoelectric constants", "series": ["Hf0.5Zr0.5O2 with n Sr on cation sites and n anion vacancies, in a cell of 32 formula units, as a (001) film at 0% strain: the number n changes", "Fluorite oxides with 2 Sr on cation sites and 2 anion vacancies, in a cell of 32 formula units, as a (001) film at 0% strain: the host changes", "Hf0.5Zr0.5O2 with 2 X on cation sites and 2 anion vacancies, in a cell of 32 formula units, as a (001) film at 0% strain: the element X changes", "Hf0.5Zr0.5O2 with 2 Sr on cation sites and 2 anion vacancies, in a cell of 32 formula units, as a (001) film: the strain changes"], "method": "Plane-wave PAW DFT in our DFT code, at 0 K, in a neutral periodic cell of 32 formula units, Hf15Zr15Sr2O62, with a smooth cutoff centred at 570 eV (510 in HSE06). Structures were searched with the learned potential PET-MAD, and relaxed on the forces of r²SCAN+rVV10. The cations are in one fixed quasi-random arrangement. Vacancies and guest anions are on the lowest sites that a search of each stress-free phase found. The search for the tetragonal phase leans against forms in which Hf and Zr lose their eighth bond, so such a form can lie lower. The film is a bulk cell with no surfaces, whose plane is held at this strain from the same composition's stress-free polar phase (positive is tensile). It can stretch and shear out of that plane. The other phases are clamped to that plane, each in the lowest of the orientations that fit it best. One that wasn't found may last in an orientation that fits less well. Values in r²SCAN, PBEsol and LDA are each relaxed again in that functional, on its own lattice. Gaps are between the last filled and the first empty level on four k-points that include Γ, after a search for lower electronic states, and HSE06's are on the r²SCAN+rVV10 structures. Optical permittivities and Born charges are by perturbation theory, on k-points that our DFT code refines. The ions' harmonic response, the stiffness and the Berry phases are by finite differences on the k-point (¼, ¼, ¼).", "definitions": "Permittivities are relative and at fixed strain, stiffnesses are at fixed field, and piezoelectric constants are the proper ones. All are those of one domain, with no part from moving walls, hopping defects or a change of phase. Axes 1, 2 and 3 are x, y and z, which lie along or near each cell's a, b and c. In the polar phase a is the long axis, and c points along the polarisation as counted from the fluorite structure. The tetragonal phase has a cell like the fluorite's, and its fourfold axis is that of its largest shift, which is usually a. d33f is along the normal of the film, with the plane across it clamped. A mean is a third of the trace. Stiffnesses are the slopes of the stress in the strained state, and C13 is that of σ3. The effective polar frequency is that at which one vibration with all the Born charges' strength would give the ions' part of the permittivity. The shifts are means along axis 3, for a field or a strain along it, and linearity is tested only there. Coordinations are Hoppe's effective ones.", "known_errors": ["Mean errors of r²SCAN+rVV10 against measurements at room temperature, with marks that were set beforehand: monoclinic and polar fluorites' static permittivity, 17% on 4 values (mark 25%); bulk yttria-stabilised zirconia's static permittivity, 21% on 4 values (mark 20%) and 44% on 1 change with doping, which misses; doped tetragonal and cubic films' static permittivity, 41% on 6 values (mark 25%), which misses; yttria-stabilised zirconia's optical permittivity, 9% on 1 value (mark 10%).", "For HfO2 and its alloys alone, the sizes were off by these amounts: static permittivity −31 to +145% (8 values).", "For ZrO2 and its alloys alone, the sizes were off by these amounts: static permittivity −11 to +27% (6 values); optical permittivity +9% (1 value).", "Laboratories differ by up to about half on these permittivities. Stiffnesses, piezoelectric constants, strained films and uncompensated vacancies weren't checked against measurements.", "Against denser k-meshes, in one or two doped cells, the semilocal permittivities, stiffnesses and e33 moved by 0.2% at most, and the shears' e by under 2%, but the one k-point splits tetragonal HfO2's two equal principal values by up to 6%.", "In 16 polar cells VASP, along our DFT code's patterns of shifts, differed on average by 2.9% in the ions' part of ε33, 3.7% in e33 and 0.6% in C33.", "In 3 doped hafnias, the standard deviation between two or three quasi-random arrangements was 0 to 2% in the monoclinic phase's mean static permittivity, 1 to 5% in the polar one's, 18 to 39% in the tetragonal one's and 7 to 43% in e33.", "In 5 doped zirconias, the standard deviation between two or three quasi-random arrangements was 0 to 1% in the monoclinic phase's mean static permittivity, 1 to 10% in the polar one's, 2 to 7% in the tetragonal one's and 3 to 32% in e33."], "doubts": ["Some of these results are doubtful; see the notes after them."], "phases": {"polar orthorhombic (Pca2₁)": {"mean_static_permittivity": {"r²SCAN+rVV10": 23.2, "r²SCAN": 24.1, "PBEsol": 24.5, "LDA": 23.0}, "static_permittivity_normal_to_the_film": {"r²SCAN+rVV10": 25.4, "r²SCAN": 26.2, "PBEsol": 26.3, "LDA": 25.0}, "static_permittivity_11_22_33": {"r²SCAN+rVV10": [20.8, 23.4, 25.4], "r²SCAN": [21.7, 24.3, 26.2], "PBEsol": [22.0, 25.1, 26.3], "LDA": [20.5, 23.6, 25.0]}, "mean_optical_permittivity": {"r²SCAN+rVV10": 4.77, "r²SCAN": 4.75, "PBEsol": 5.19, "LDA": 5.2}, "e33_C_per_m2": {"r²SCAN+rVV10": -1.47, "r²SCAN": -1.29, "PBEsol": -1.35, "LDA": -1.59}, "e31_C_per_m2": {"r²SCAN+rVV10": -1.22, "r²SCAN": -1.43, "PBEsol": -1.15, "LDA": -0.83}, "e32_C_per_m2": {"r²SCAN+rVV10": -1.85, "r²SCAN": -1.83, "PBEsol": -1.72, "LDA": -1.72}, "e15_C_per_m2": {"r²SCAN+rVV10": -0.27, "r²SCAN": -0.38, "PBEsol": -0.27, "LDA": -0.14}, "e24_C_per_m2": {"r²SCAN+rVV10": 0.53, "r²SCAN": 0.52, "PBEsol": 0.57, "LDA": 0.59}, "d33f_pm_per_V": {"r²SCAN+rVV10": -4.25, "r²SCAN": -3.72, "PBEsol": -4.03, "LDA": -4.55}, "C11_C22_C33_GPa": {"r²SCAN+rVV10": [355, 347, 353], "r²SCAN": [337, 348, 356], "PBEsol": [340, 337, 342], "LDA": [372, 353, 354]}, "C23_C13_C12_GPa": {"r²SCAN+rVV10": [115, 112, 138], "r²SCAN": [115, 105, 130], "PBEsol": [115, 111, 135], "LDA": [121, 128, 154]}, "C44_C55_C66_GPa": {"r²SCAN+rVV10": [87, 78, 105], "r²SCAN": [85, 72, 100], "PBEsol": [81, 72, 99], "LDA": [85, 81, 108]}, "gap_eV": {"r²SCAN+rVV10": 4.02, "r²SCAN": 4.07, "PBEsol": 3.55, "LDA": 3.52, "HSE06": 5.12}, "lattice_constants_A": {"r²SCAN+rVV10": [5.275, 5.046, 5.113], "r²SCAN": [5.29, 5.058, 5.128], "PBEsol": [5.266, 5.04, 5.107], "LDA": [5.219, 5.002, 5.063]}, "what_explains_them_in_r²SCAN+rVV10": {"volume_per_cation_site_A3": 34.02, "density_g_per_cm3": 7.952, "by_element": {"Sr": {"coordination": 6.2, "bond_A": 2.453, "bader_charge_e": 1.6, "mean_born_charge_e": 2.64, "shift_against_O_pm_per_MV_per_cm": 0.78, "shift_against_O_pm_per_percent_of_strain": -2.17}, "Hf": {"coordination": 6.6, "bond_A": 2.126, "bader_charge_e": 2.72, "mean_born_charge_e": 5.19, "shift_against_O_pm_per_MV_per_cm": 0.87, "shift_against_O_pm_per_percent_of_strain": -1.03}, "Zr": {"coordination": 6.4, "bond_A": 2.138, "bader_charge_e": 2.68, "mean_born_charge_e": 5.26, "shift_against_O_pm_per_MV_per_cm": 0.94, "shift_against_O_pm_per_percent_of_strain": -1.12}, "O": {"coordination": 3.3, "bond_A": 2.134, "bader_charge_e": -1.36, "mean_born_charge_e": -2.61}}, "mean_stress_in_the_plane_GPa": 0.1, "anions'_mean_polar_shift_A": 0.277, "vacancies'_and_guest_anions'_sites": [{"what": "anion vacancy", "bonded_sites": ["Hf", "Sr", "Zr"], "nearest_dopant_A": 2.0, "nearest_vacancy_A": 7.0}, {"what": "anion vacancy", "bonded_sites": ["Hf", "Sr", "Zr"], "nearest_dopant_A": 2.0, "nearest_vacancy_A": 7.0}], "effective_polar_frequency_per_cm": 297, "ions'_part_of_the_permittivity_33": {"linear": 20.7, "between fields of ±1 MV/cm": 20.7}, "with_the_ions_clamped": {"e33_C_per_m2": 0.54, "C33_GPa": 413}, "ions'_part_of_e33_C_per_m2": {"linear": -2.01, "between strains of ±0.5%": -2.01}}}, "tetragonal (P4₂/nmc)": {"orientation": "It has its fourfold axis in the film's plane.", "mean_static_permittivity": {"r²SCAN+rVV10": 30.5, "r²SCAN": 30.3, "PBEsol": 31.3, "LDA": 30.5}, "static_permittivity_normal_to_the_film": {"r²SCAN+rVV10": 35.1, "r²SCAN": 35.4, "PBEsol": 36.3, "LDA": 33.6}, "static_permittivity's_principal_values": {"r²SCAN+rVV10": [25.1, 28.9, 37.4], "r²SCAN": [24.6, 29.5, 36.8], "PBEsol": [26.2, 29.8, 37.9], "LDA": [25.8, 29.0, 36.6]}, "mean_optical_permittivity": {"r²SCAN+rVV10": 4.78, "r²SCAN": 4.75, "PBEsol": 5.19, "LDA": 5.21}, "gap_eV": {"r²SCAN+rVV10": 4.43, "r²SCAN": 4.45, "PBEsol": 3.93, "LDA": 3.92, "HSE06": 5.58}, "lattice_constants_A": {"r²SCAN+rVV10": [5.275, 5.046, 5.105], "r²SCAN": [5.29, 5.058, 5.118], "PBEsol": [5.266, 5.04, 5.096], "LDA": [5.219, 5.002, 5.053]}, "share_of_Hf_and_Zr_with_eight_bonds_of_those_that_vacancies_allow": {"r²SCAN+rVV10": 0.36, "r²SCAN": 0.36, "PBEsol": 0.36, "LDA": 0.36}, "what_explains_them_in_r²SCAN+rVV10": {"angles_deg": [90.0, 89.5, 90.0], "volume_per_cation_site_A3": 33.96, "density_g_per_cm3": 7.965, "by_element": {"Sr": {"coordination": 6.8, "bond_A": 2.476, "bader_charge_e": 1.6, "mean_born_charge_e": 2.6, "shift_against_O_pm_per_MV_per_cm": 0.9}, "Hf": {"coordination": 6.5, "bond_A": 2.125, "bader_charge_e": 2.72, "mean_born_charge_e": 5.21, "shift_against_O_pm_per_MV_per_cm": 1.05}, "Zr": {"coordination": 6.7, "bond_A": 2.153, "bader_charge_e": 2.69, "mean_born_charge_e": 5.31, "shift_against_O_pm_per_MV_per_cm": 1.4}, "O": {"coordination": 3.3, "bond_A": 2.145, "bader_charge_e": -1.36, "mean_born_charge_e": -2.63}}, "mean_stress_in_the_plane_GPa": 0.4, "anions'_mean_tetragonal_shift_along_a_b_c_A": [0.24, 0.05, 0.06], "vacancies'_and_guest_anions'_sites": [{"what": "anion vacancy", "bonded_sites": ["Hf", "Sr", "Zr", "Zr"], "nearest_dopant_A": 2.1, "nearest_vacancy_A": 3.3}, {"what": "anion vacancy", "bonded_sites": ["Hf", "Hf", "Sr", "Zr"], "nearest_dopant_A": 2.1, "nearest_vacancy_A": 3.3}], "effective_polar_frequency_per_cm": 251, "ions'_part_of_the_permittivity_33": {"linear": 30.3, "between fields of ±1 MV/cm": 30.1}}}, "monoclinic (P2₁/c)": {"orientation": "It has its long axis (when stress-free) along the film's normal and its twofold axis in the film's plane.", "mean_static_permittivity": {"r²SCAN+rVV10": 18.6, "r²SCAN": 19.1, "PBEsol": 19.5, "LDA": 18.3}, "static_permittivity_normal_to_the_film": {"r²SCAN+rVV10": 16.0, "r²SCAN": 16.4, "PBEsol": 16.6, "LDA": 15.6}, "static_permittivity's_principal_values": {"r²SCAN+rVV10": [15.5, 20.0, 20.1], "r²SCAN": [16.0, 20.4, 20.7], "PBEsol": [16.3, 21.0, 21.1], "LDA": [15.3, 19.6, 20.1]}, "mean_optical_permittivity": {"r²SCAN+rVV10": 4.65, "r²SCAN": 4.61, "PBEsol": 5.03, "LDA": 5.05}, "gap_eV": {"r²SCAN+rVV10": 4.26, "r²SCAN": 4.31, "PBEsol": 3.76, "LDA": 3.72, "HSE06": 5.35}, "lattice_constants_A": {"r²SCAN+rVV10": [5.275, 5.046, 5.285], "r²SCAN": [5.29, 5.058, 5.317], "PBEsol": [5.266, 5.04, 5.297], "LDA": [5.219, 5.002, 5.242]}, "what_explains_them_in_r²SCAN+rVV10": {"angles_deg": [98.2, 90.0, 90.0], "volume_per_cation_site_A3": 34.8, "density_g_per_cm3": 7.773, "by_element": {"Sr": {"coordination": 5.6, "bond_A": 2.415, "bader_charge_e": 1.6, "mean_born_charge_e": 2.68, "shift_against_O_pm_per_MV_per_cm": 0.61}, "Hf": {"coordination": 6.6, "bond_A": 2.121, "bader_charge_e": 2.71, "mean_born_charge_e": 5.13, "shift_against_O_pm_per_MV_per_cm": 0.46}, "Zr": {"coordination": 6.5, "bond_A": 2.133, "bader_charge_e": 2.67, "mean_born_charge_e": 5.19, "shift_against_O_pm_per_MV_per_cm": 0.47}, "O": {"coordination": 3.3, "bond_A": 2.131, "bader_charge_e": -1.35, "mean_born_charge_e": -2.58}}, "mean_stress_in_the_plane_GPa": -0.9, "vacancies'_and_guest_anions'_sites": [{"what": "anion vacancy", "bonded_sites": ["Hf", "Sr", "Zr"], "nearest_dopant_A": 2.1, "nearest_vacancy_A": 7.5}, {"what": "anion vacancy", "bonded_sites": ["Hf", "Sr", "Zr"], "nearest_dopant_A": 2.1, "nearest_vacancy_A": 7.5}], "effective_polar_frequency_per_cm": 337, "ions'_part_of_the_permittivity_33": {"linear": 11.5, "between fields of ±1 MV/cm": 11.5}}}}, "r²SCAN+rVV10_structure_of_the_polar_phase": {"cell_A": [[10.549, 0.0, 0.0], [0.0, 10.091, 0.0], [-0.015, 0.016, 10.226]], "fractional_positions": {"Sr": "0.9997 0.0125 0.9983; 0.7502 0.5103 0.7528", "Hf": "0.9819 0.9879 0.5026; 0.0196 0.7554 0.2494; 0.9803 0.4920 0.5014; 0.0106 0.2600 0.7437; 0.7345 0.7601 0.4943; 0.7310 0.2571 0.5031; 0.4995 0.7638 0.7388; 0.5152 0.7570 0.2484; 0.4914 0.4906 0.0034; 0.4859 0.4861 0.5022; 0.5171 0.2547 0.7495; 0.2646 0.9870 0.2516; 0.2360 0.7541 0.0001; 0.2308 0.7571 0.4987; 0.2528 0.2630 0.9883", "Zr": "0.0174 0.7542 0.7513; 0.9872 0.4821 0.9968; 0.0101 0.2665 0.2689; 0.7667 0.9841 0.7450; 0.7669 0.9936 0.2547; 0.7442 0.7668 0.0191; 0.7662 0.4915 0.2503; 0.7328 0.2551 0.0009; 0.4855 0.9869 0.9965; 0.4819 0.9912 0.4977; 0.5159 0.2569 0.2512; 0.2567 0.9889 0.7539; 0.2655 0.4891 0.7437; 0.2678 0.4909 0.2476; 0.2345 0.2540 0.4975", "O": "0.8560 0.8390 0.8682; 0.8817 0.8464 0.6220; 0.8695 0.8543 0.3768; 0.8800 0.8444 0.1348; 0.9517 0.5862 0.8252; 0.8227 0.5942 0.5425; 0.9382 0.5831 0.3099; 0.8126 0.5812 0.0534; 0.8813 0.3283 0.8850; 0.8824 0.3506 0.6205; 0.8645 0.3539 0.3790; 0.8866 0.3532 0.1319; 0.9299 0.0822 0.7783; 0.8089 0.0792 0.5523; 0.9387 0.0872 0.3143; 0.8065 0.0947 0.0827; 0.6129 0.8606 0.8751; 0.6273 0.8876 0.6251; 0.6130 0.8906 0.3752; 0.6320 0.8981 0.1280; 0.5782 0.6492 0.5834; 0.6851 0.6635 0.3134; 0.5728 0.6567 0.0736; 0.6079 0.3760 0.8840; 0.6212 0.3804 0.6198; 0.6182 0.3958 0.3753; 0.6351 0.3911 0.1277; 0.6739 0.1413 0.8278; 0.5666 0.1496 0.5758; 0.6794 0.1596 0.3248; 0.5553 0.1553 0.0740; 0.3647 0.8549 0.8722; 0.3754 0.8565 0.6212; 0.3650 0.8505 0.3725; 0.3878 0.8553 0.1215; 0.4649 0.5905 0.8239; 0.3271 0.5948 0.5732; 0.4348 0.5878 0.3198; 0.3212 0.5853 0.0692; 0.3705 0.3612 0.8689; 0.3819 0.3512 0.6223; 0.3666 0.3559 0.3728; 0.3871 0.3545 0.1216; 0.4212 0.0939 0.8265; 0.3134 0.0895 0.5743; 0.4288 0.0896 0.3226; 0.2968 0.0866 0.0708; 0.1241 0.8770 0.8704; 0.1302 0.8941 0.6223; 0.1157 0.8917 0.3771; 0.1441 0.8765 0.1336; 0.1988 0.6542 0.8207; 0.0739 0.6533 0.5727; 0.1862 0.6551 0.3250; 0.0761 0.6430 0.0779; 0.1259 0.3912 0.8736; 0.1338 0.3907 0.6245; 0.1176 0.3982 0.3757; 0.1322 0.3518 0.1203; 0.1659 0.1487 0.8403; 0.0652 0.1610 0.5600; 0.1800 0.1562 0.3156"}}, "notes_on_the_results": {"doubts": ["In every method the tetragonal cell has distorted with the cell's own period, and only 36% of the Hf and Zr that could have eight bonds keep them. That can halve its permittivity."]}, "run_times": ["one phase's search with PET-MAD, and its r²SCAN+rVV10 relaxations in our DFT code, 3 runs (94 atoms): 1,223 to 1,786 s each on 4 vCPUs (AMD EPYC).", "one phase's search with PET-MAD, and its r²SCAN+rVV10 relaxations in our DFT code, 3 runs (94 atoms): 1,847 to 3,118 s each on 8 vCPUs (AMD EPYC).", "one phase's r²SCAN+rVV10 relaxations in our DFT code as a clamped film, with starts and steps from PET-MAD, 3 runs (94 atoms): 140 to 381 s each on 8 vCPUs (AMD EPYC, Intel Xeon).", "r²SCAN+rVV10 relaxations and responses to fields and strains, for 3 phases, in our DFT code (94 atoms): 4,251 s on 16 vCPUs (AMD EPYC).", "the phases relaxed again in r²SCAN, in our DFT code, with steps from PET-MAD (94 atoms): 207 s on 8 vCPUs (Intel Xeon).", "r²SCAN relaxations and responses to fields and strains, for 3 phases, in our DFT code (94 atoms): 2,173 s on 16 vCPUs (Intel Xeon).", "the phases relaxed again in PBEsol, in our DFT code, with steps from PET-MAD (94 atoms): 239 s on 8 vCPUs (AMD EPYC).", "PBEsol relaxations and responses to fields and strains, for 3 phases, in our DFT code (94 atoms): 1,219 s on 16 vCPUs (Intel Xeon).", "the phases relaxed again in LDA, in our DFT code, with steps from PET-MAD (94 atoms): 504 s on 8 vCPUs (Intel Xeon).", "LDA relaxations and responses to fields and strains, for 3 phases, in our DFT code (94 atoms): 852 s on 16 vCPUs (AMD EPYC).", "HSE06 single points in our DFT code, with a search for lower electronic states (94 atoms): 28 s on one H100."]}